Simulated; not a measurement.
{"formula": "YAgW2O8", "space_group": "P1", "property": "effective masses", "method": {"name": "r²SCAN without spin–orbit coupling or phonons, as the bare bands' conductivity masses, averaged over each edge's carriers at 300 K", "program": "The DFT code and BoltzTraP2 26.3.1", "known_error": "We have no test on bands as narrow as its holes', whose masses depend strongly on the functional, and whose real carriers often hop as small polarons, while in our tests the electrons' masses of 12 semiconductors were 8% off HSE06's."}, "notes": ["A carrier's mass is the harmonic mean over directions.", "The distance to the next band is the least at one k-point, among the states within 0.1 eV of the edge.", "Spin–orbit coupling on its heavy atoms can change the masses markedly.", "Coordinates of k are in the reciprocal axes of the conventional cell.", "The remaining notes are on the crystal's structure and ground state.", "r²SCAN puts Cu's and Ag's filled d levels too high, so such a compound's gap is typically 0.8 to 1.5 eV too narrow, and can close."], "caution": "The crystal's structure or ground state is in some doubt; see the notes after the results.", "structure": {"cell": {"a": 5.14, "b": 5.838, "c": 6.255, "alpha": 65.7, "beta": 67.66, "gamma": 88.08}, "sites": [["Ag", "1a", 0, 0, 0], ["Y", "1a", 0.5478, 0.5459, 0.9726], ["W", "1a", 0.2774, 0.9206, 0.439], ["W", "1a", 0.7574, 0.2698, 0.478], ["O", "1a", 0.1534, 0.2658, 0.2603], ["O", "1a", 0.2868, 0.7853, 0.2302], ["O", "1a", 0.3213, 0.6638, 0.697], ["O", "1a", 0.3839, 0.1296, 0.6436], ["O", "1a", 0.6364, 0.1254, 0.231], ["O", "1a", 0.7605, 0.5645, 0.222], ["O", "1a", 0.7901, 0.3734, 0.6964], ["O", "1a", 0.8691, 0.9063, 0.6406]], "relaxed_in": "r²SCAN", "starting_structure": "a calculated one from the Open Quantum Materials Database"}, "values": {"electron_mass_mₑ": 1.9, "electron_masses_by_direction_mₑ": {"at 22° from [10−1]": 1.4, "at 23° from [110]": 1.8, "at 24° from [1−11]": 3.4}, "electron_density_of_states_mass_mₑ": 3.0, "effective_density_of_conduction_states_at_300_K_per_cm3": 1.3e+20, "conduction_bottom_at": "near k = (−0.23, 0.5, 0.26)", "distance_to_the_next_conduction_band_eV": 0.45, "hole_mass_mₑ": 3.7, "hole_masses_by_direction_mₑ": {"at 19° from [10−1]": 2.0, "at 19° from a": 4.8, "at 17° from the normal to the ac plane": 11}, "hole_density_of_states_mass_mₑ": 4.9, "effective_density_of_valence_states_at_300_K_per_cm3": 2.7e+20, "valence_top_at": "zone-boundary point k = (0.5, 0, 0)", "distance_to_the_next_valence_band_eV": 0.62}, "ground_state": {"method": "r²SCAN", "program": "dft", "energy_above_hull_meV_per_atom": 45, "magnetic_order": "none"}, "notes_on_the_results": {"notes": ["The remaining notes are on the crystal's structure and ground state.", "The crystal's relaxation moved far from the starting structure.", "The crystal lies 45 meV per atom above another structure of this formula, one from the Materials Project in space group C2/m."]}, "run_times": {"this_property": ["r²SCAN single point with band energies, 5 runs (12 atoms, 64 k-points): from 13 s (bands at 320 k-points) to 34 s (bands at 170 k-points) on 16 vCPUs, summing to 2.0 min.", "r²SCAN single point with band energies (12 atoms, 64 k-points, bands at 1 k-point): 16 s on 4 vCPUs (Intel Xeon).", "BoltzTraP2, band interpolation and Boltzmann transport (12 atoms, 3 bands, 598 irreducible k-points): 10 s on 4 vCPUs (AMD EPYC).", "Together these used 33 vCPU-minutes."]}}